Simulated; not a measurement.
{"formula": "SrLaCu3", "space_group": "Cmcm", "property": "plasma frequency and Fermi velocity", "method": {"name": "r²SCAN", "program": "The DFT code and BoltzTraP2 26.3.1", "known_error": "In our tests on 28 metals, its plasma frequencies missed the measured ones by 13% in the median and were mostly too high, most of all in the magnets Fe and FeSn, at 1.7 and 2.6 times the measured."}, "notes": ["BoltzTraP2 interpolated the bands from 7161 irreducible k-points. The sums over the Fermi surface are at 300 K, without spin–orbit coupling. The plasma frequency is Drude's, unscreened. All electrons are taken to have one mean free path λ, which isn't calculated. Correlations that make electrons heavier are left out."], "values": {"plasma_frequency_eV": 3.7, "rms_fermi_velocity_1e5_m_per_s": 4.28, "resistivity_times_mean_free_path_1e-16_ohm_m2": 17.3, "lowest_plasma_frequency_eV": 3.34, "highest_plasma_frequency_eV": 4.28, "resistivity_times_mean_free_path_along_best_axis_1e-16_ohm_m2": 13.4, "resistivity_times_mean_free_path_along_worst_axis_1e-16_ohm_m2": 22.1}, "structure": {"cell": {"a": 4.023, "b": 28.076, "c": 4.288}, "sites": [["Sr", "4c", 0, 0.1948, 0.25], ["La", "4c", 0, 0.935, 0.25], ["Cu", "4c", 0, 0.349, 0.25], ["Cu", "4c", 0, 0.5216, 0.25], ["Cu", "4c", 0, 0.6089, 0.25]], "relaxed_in": "r²SCAN", "starting_structure": "a calculated one from the Alexandria database"}, "ground_state": {"method": "r²SCAN", "program": "dft", "energy_above_hull_meV_per_atom": 34, "magnetic_order": "none"}, "notes_on_the_results": {"notes": ["The plasma frequency is 4.28 eV along c, 3.39 along a and 3.34 along b, with a root mean square of 3.70. On their own k-mesh, these sums have 0.69 states per eV and atom at the Fermi level.", "The resistivity times λ is 13.4 × 10⁻¹⁶ Ω m² along c, 18.5 along a and 22.1 along b, with a harmonic mean of 17.3."]}, "run_times": {"this_property": ["r²SCAN single point with band energies, 21 runs (10 atoms, 200 k-points): from 11 s (bands at 85 k-points) to 1.7 min (bands at 895 k-points) on 16 vCPUs (AMD EPYC), summing to 12 min.", "BoltzTraP2, band interpolation and Boltzmann transport, 5 runs (10 atoms, 7 bands): from 4 s (85 irreducible k-points) to 45 s (2,645 irreducible k-points) on 4 vCPUs (AMD EPYC), summing to 69 s.", "BoltzTraP2, band interpolation and Boltzmann transport (10 atoms, 7 bands, 7,161 irreducible k-points): 3.8 min on 32 vCPUs (AMD EPYC).", "Together these used 5.2 vCPU-hours."]}}